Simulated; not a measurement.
{"formula": "Y2IrAuC", "space_group": "P4/mmm", "property": "plasma frequency and Fermi velocity", "method": {"name": "r²SCAN", "program": "The DFT code and BoltzTraP2 26.3.1", "known_error": "In our tests on 28 metals, its plasma frequencies missed the measured ones by 13% in the median and were mostly too high, most of all in the magnets Fe and FeSn, at 1.7 and 2.6 times the measured."}, "notes": ["BoltzTraP2 interpolated the bands from 1296 irreducible k-points. The sums over the Fermi surface are at 300 K, without spin–orbit coupling. The plasma frequency is Drude's, unscreened. All electrons are taken to have one mean free path λ, which isn't calculated. Correlations that make electrons heavier are left out."], "values": {"plasma_frequency_eV": 4.27, "rms_fermi_velocity_1e5_m_per_s": 6.57, "resistivity_times_mean_free_path_1e-16_ohm_m2": 18.7, "lowest_plasma_frequency_eV": 4.19, "highest_plasma_frequency_eV": 4.41, "resistivity_times_mean_free_path_along_best_axis_1e-16_ohm_m2": 16.5, "resistivity_times_mean_free_path_along_worst_axis_1e-16_ohm_m2": 20.0}, "structure": {"cell": {"a": 5.007, "c": 3.836}, "sites": [["Y", "2e", 0, 0.5, 0.5], ["Ir", "1a", 0, 0, 0], ["Au", "1c", 0.5, 0.5, 0], ["C", "1b", 0, 0, 0.5]], "relaxed_in": "r²SCAN", "starting_structure": "a calculated one from the Open Quantum Materials Database"}, "ground_state": {"method": "r²SCAN", "program": "dft", "energy_above_hull_meV_per_atom": 0, "magnetic_order": "none"}, "notes_on_the_results": {"notes": ["The plasma frequency is 4.19 eV in the ab plane and 4.41 along c, with a root mean square of 4.27. On their own k-mesh, these sums have 0.31 states per eV and atom at the Fermi level.", "The resistivity times λ is 20.0 × 10⁻¹⁶ Ω m² in the ab plane and 16.5 along c, with a harmonic mean of 18.7."]}, "run_times": {"this_property": ["r²SCAN single point with band energies, 5 runs (5 atoms, 448 k-points): from 7 s (bands at 90 k-points) to 17 s (bands at 320 k-points) on 4 vCPUs (AMD EPYC), summing to 62 s.", "r²SCAN single point with band energies, 2 runs (5 atoms, 448 k-points): 6 s (bands at 495 k-points) and 9 s (bands at 1,296 k-points) on 16 vCPUs (AMD EPYC).", "BoltzTraP2, band interpolation and Boltzmann transport, 4 runs (5 atoms, 4 bands): from 7 s (210 irreducible k-points) to 14 s (1,296 irreducible k-points) on 4 vCPUs (Intel Xeon), summing to 42 s.", "Together these used 11 vCPU-minutes."]}}